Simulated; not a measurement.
{"material": "Co(0001) on LiF(110) (rock salt structure)", "family": "metal films on oxides and halides", "design": {"metal": "Co(0001)", "substrate": "LiF(110)"}, "interface": "Co(0001) on LiF(110) (rock salt structure)", "metal_structure": "hcp", "model": "A clean film on a clean face, at 0 K. It is strained to a common cell with at least six of its atoms to a layer, and never to a smaller one or a multiple of that, even where the two lattices match, so it usually meets the face at many different sites. The work of adhesion is the work to part them, or twice the metal's surface energy if that is less. The contact angle follows from it by the Young–Dupré equation.", "method": "r²SCAN+rVV10 with PAW at 450 eV, in the DFT code. The learned potential PET-MAD searched for the face's reconstruction and the film's placing, and DFT relaxed the lowest that it found, with the ceramic's lower half held and the film's outer layers rigid. There is no dipole correction. Each material's crystal and surface energy, and an insulator's band edges, were calculated once beforehand, and aren't among this design's timed runs.", "check_against_measurements": {"summary": "The work of adhesion was compared with published wetting, mostly read at second hand (Harding 1970, Ogino 1973, Li 1992, Gladkikh 2015, and others). Nearly all is of liquid drops, whose works were divided by 0.78, the median ratio of the liquids' measured tensions to the calculated surface energies. On 46 pairs, changes were 0.73 J/m² off, against 0.84 for predicting none, but changes of substrate alone were no better than predicting none, and Fe, Co and Ni on silica came out about 1 J/m² too low. So the least change is supported only for a change of metal. A single contact angle, fitted to all pairs, does better, at 0.60. Pairs that reacted in the laboratory were left out, though some are allowed here, such as Ti on MgO. The angle was not scored, and the height and the barrier are unchecked. Three pairs that were found later, on Y₂O₃ and BaTiO₃, were missed by 0.4 to 0.6 J/m², and leave those figures nearly as they are. Only 16 of the listed crystals were compared, so the rest are unchecked, as are films of Sb, Bi and compounds.", "properties": {"work of adhesion": {"bar": "missed, with an error in a change of 0.73 J/m² where at most 0.45 was allowed, and 73% of signs right where 80% were needed", "least_change_taken_as_resolved": "0.8 J/m²"}}, "failed": {"a work of adhesion's change between two substrates": "an error in a change of 0.68 J/m², against a bar of 0.45 and 0.60 for predicting no change"}}, "warnings": ["The pair was screened for reactions by a potential with no spin, which can miss this metal's."], "work_of_adhesion_J_per_m2": 0.55, "work_to_part_J_per_m2": 0.55, "work_to_part_before_sides_relax_J_per_m2": 0.77, "work_to_part_by_PET_MAD_J_per_m2": 0.57, "given_back_as_sides_relax_J_per_m2": {"film": 0.19, "ceramic": 0.03}, "contact_angle_degrees": 142, "metal_surface_energy_J_per_m2": 2.55, "ceramic_surface_energy_mean_of_both_faces_J_per_m2": 1.05, "first_layer_above_highest_ceramic_atom_angstrom": 2.43, "first_layer_to_nearest_ceramic_atom": {"Co–F": {"least_angstrom": 2.11, "mean_angstrom": 2.87, "film_atoms": 15, "film_atoms_near_the_least": 2, "near_means_within_angstrom": 0.35}, "Co–Li": {"least_angstrom": 2.72, "mean_angstrom": 2.94, "film_atoms": 15, "film_atoms_near_the_least": 13, "near_means_within_angstrom": 0.35}}, "in_the_top_angstrom_of_a_cell_of_the_bare_face": "1 F and 1 Li", "area_angstrom2": 78.1, "film_principal_strains": [0.0558, -0.062], "angle_as_laid_between_film_shortest_in_plane_bond_and_face_shortest_repeat_degrees": 19.5, "k_mesh": [3, 3, 1], "electron_barrier_with_HSE06_edges_eV": 6.04, "ceramic_HSE06_gap_on_its_mesh_eV": 11.8, "barrier_range_over_the_middle_atoms_eV": 0.23, "barrier_definition": "The bulk's HSE06 conduction edge, lined up on the electrostatic potential at the slab's middle atoms, less the slab's r²SCAN+rVV10 Fermi level. The range is the span of those atoms' line-ups. That span is between single sites of a thin, relaxed slab, and isn't the mean's error. In 173 test designs the innermost atoms alone moved the mean by at most about 0.25 eV.", "bulk_HSE06_and_r2SCAN_edges_seconds_on_16_CPUs": 9, "structure_relaxed_by_PET_MAD": {"cell_angstrom": [[2.81, 7.946, 0.0], [-8.428, 3.973, 0.0], [0.0, 0.0, 26.136]], "elements": ["F", "F", "F", "F", "F", "F", "F", "Li", "Li", "Li", "Li", "Li", "Li", "Li", "F", "F", "F", "F", "F", "F", "F", "Li", "Li", "Li", "Li", "Li", "Li", "Li", "F", "F", "F", "F", "F", "F", "F", "Li", "Li", "Li", "Li", "Li", "Li", "Li", "F", "F", "F", "F", "F", "F", "F", "Li", "Li", "Li", "Li", "Li", "Li", "Li", "F", "F", "F", "F", "F", "F", "F", "Li", "Li", "Li", "Li", "Li", "Li", "Li", "F", "F", "F", "F", "F", "F", "F", "Li", "Li", "Li", "Li", "Li", "Li", "Li", "Co", "Co", "Co", "Co", "Co", "Co", "Co", "Co", "Co", "Co", "Co", "Co", "Co", "Co", "Co", "Co", "Co", "Co", "Co", "Co", "Co", "Co", "Co", "Co", "Co", "Co", "Co", "Co", "Co", "Co", "Co", "Co", "Co", "Co", "Co", "Co", "Co", "Co", "Co", "Co", "Co", "Co", "Co", "Co", "Co", "Co", "Co", "Co", "Co", "Co", "Co", "Co", "Co", "Co", "Co", "Co", "Co", "Co", "Co", "Co"], "positions_angstrom": [[-5.622, 5.961, 5.5], [-5.622, 9.934, 5.5], [-2.813, 5.961, 5.5], [-2.813, 9.934, 5.5], [-0.003, 1.988, 5.5], [-0.003, 5.961, 5.5], [-2.813, 1.988, 5.5], [-5.62, 3.967, 5.62], [-5.62, 7.94, 5.62], [-2.81, 3.967, 5.62], [-2.81, 7.94, 5.62], [-5.62, 11.913, 5.62], [-0.001, 3.967, 5.62], [-0.001, 7.94, 5.62], [-4.217, 3.974, 6.854], [-4.217, 7.948, 6.854], [-1.407, 3.974, 6.854], [-1.407, 7.948, 6.854], [-7.026, 3.974, 6.854], [1.402, 3.974, 6.854], [1.402, 7.948, 6.854], [-4.218, 5.958, 6.802], [-4.218, 9.931, 6.802], [-1.409, 5.958, 6.802], [-1.409, 9.931, 6.802], [-7.028, 5.958, 6.802], [1.401, 5.958, 6.802], [-1.409, 1.984, 6.802], [-5.619, 5.96, 8.314], [-5.619, 9.933, 8.314], [-2.81, 5.96, 8.314], [-2.81, 9.933, 8.314], [0.0, 1.987, 8.314], [-0.0, 5.96, 8.314], [-2.81, 1.987, 8.314], [-5.619, 3.973, 8.314], [-5.619, 7.946, 8.314], [-2.81, 3.973, 8.314], [-2.81, 7.946, 8.314], [0.0, 0.0, 8.314], [0.0, 3.973, 8.314], [0.0, 7.946, 8.314], [-4.206, 3.981, 9.723], [-4.209, 7.956, 9.713], [-1.402, 3.976, 9.755], [-1.397, 7.94, 9.755], [-7.021, 3.965, 9.692], [1.4, 3.978, 9.75], [1.4, 7.942, 9.755], [-4.214, 5.968, 9.657], [-4.211, 9.934, 9.651], [-1.407, 5.963, 9.669], [-4.212, 1.983, 9.664], [-7.023, 5.956, 9.652], [1.404, 5.956, 9.669], [-1.406, 1.983, 9.651], [-5.612, 5.984, 11.145], [-5.656, 9.938, 11.178], [-2.772, 5.97, 11.184], [-2.78, 9.935, 11.178], [0.009, 1.977, 11.136], [0.006, 5.944, 11.221], [-2.822, 1.979, 11.154], [-5.592, 3.987, 11.143], [-5.617, 7.948, 11.153], [-2.8, 3.976, 11.173], [-2.813, 7.96, 11.19], [2.834, 7.942, 11.15], [-0.007, 3.943, 11.189], [-0.001, 7.944, 11.192], [-4.151, 4.044, 12.511], [-4.246, 7.985, 12.451], [-1.403, 3.825, 12.617], [-1.333, 7.919, 12.61], [-7.0, 3.963, 12.4], [1.308, 3.928, 12.612], [1.389, 8.036, 12.615], [-4.22, 6.002, 12.431], [-4.209, 9.966, 12.427], [-1.402, 5.948, 12.468], [-1.409, 10.029, 12.443], [-6.994, 5.882, 12.419], [1.424, 5.941, 12.478], [-1.396, 1.95, 12.37], [-5.519, 6.186, 14.89], [-5.21, 8.558, 14.804], [-5.187, 10.928, 14.89], [-3.53, 4.629, 14.777], [-3.289, 7.002, 14.855], [-3.019, 9.409, 14.872], [-5.785, 3.823, 14.827], [-1.388, 3.142, 14.685], [-1.305, 5.468, 14.931], [-1.079, 7.85, 14.64], [-3.592, 2.24, 14.904], [-7.762, 5.371, 14.876], [1.014, 3.785, 14.645], [0.941, 6.168, 14.96], [1.268, 8.512, 14.661], [-4.857, 4.933, 16.717], [-4.653, 7.344, 16.744], [-4.432, 9.718, 16.715], [-2.699, 3.389, 16.697], [-2.679, 5.757, 16.704], [-2.37, 8.132, 16.715], [-2.192, 10.538, 16.716], [-0.803, 1.821, 16.604], [-0.424, 4.147, 16.644], [-0.431, 6.589, 16.725], [-0.134, 8.89, 16.648], [-7.093, 4.156, 16.737], [-6.952, 6.563, 16.694], [-6.625, 8.884, 16.67], [1.868, 7.376, 16.721], [-5.504, 6.227, 18.632], [-5.317, 8.611, 18.632], [-5.13, 10.995, 18.632], [-3.444, 4.638, 18.632], [-3.256, 7.022, 18.632], [-3.069, 9.406, 18.632], [-5.691, 3.844, 18.632], [-1.384, 3.049, 18.632], [-1.196, 5.433, 18.632], [-1.009, 7.817, 18.632], [-3.631, 2.254, 18.632], [-7.752, 5.433, 18.632], [0.864, 3.844, 18.632], [1.051, 6.227, 18.632], [1.239, 8.611, 18.632], [-4.88, 4.903, 20.636], [-4.692, 7.287, 20.636], [-4.505, 9.671, 20.636], [-2.819, 3.314, 20.636], [-2.632, 5.698, 20.636], [-2.445, 8.082, 20.636], [-2.258, 10.466, 20.636], [-0.759, 1.724, 20.636], [-0.572, 4.108, 20.636], [-0.384, 6.492, 20.636], [-0.197, 8.876, 20.636], [-7.127, 4.108, 20.636], [-6.94, 6.492, 20.636], [-6.753, 8.876, 20.636], [1.863, 7.287, 20.636]]}, "structure_relaxed_by_DFT": {"cell_angstrom": [[2.81, 7.946, 0.0], [-8.428, 3.973, 0.0], [0.0, 0.0, 26.136]], "elements": ["F", "F", "F", "F", "F", "F", "F", "Li", "Li", "Li", "Li", "Li", "Li", "Li", "F", "F", "F", "F", "F", "F", "F", "Li", "Li", "Li", "Li", "Li", "Li", "Li", "F", "F", "F", "F", "F", "F", "F", "Li", "Li", "Li", "Li", "Li", "Li", "Li", "F", "F", "F", "F", "F", "F", "F", "Li", "Li", "Li", "Li", "Li", "Li", "Li", "F", "F", "F", "F", "F", "F", "F", "Li", "Li", "Li", "Li", "Li", "Li", "Li", "F", "F", "F", "F", "F", "F", "F", "Li", "Li", "Li", "Li", "Li", "Li", "Li", "Co", "Co", "Co", "Co", "Co", "Co", "Co", "Co", "Co", "Co", "Co", "Co", "Co", "Co", "Co", "Co", "Co", "Co", "Co", "Co", "Co", "Co", "Co", "Co", "Co", "Co", "Co", "Co", "Co", "Co", "Co", "Co", "Co", "Co", "Co", "Co", "Co", "Co", "Co", "Co", "Co", "Co", "Co", "Co", "Co", "Co", "Co", "Co", "Co", "Co", "Co", "Co", "Co", "Co", "Co", "Co", "Co", "Co", "Co", "Co"], "positions_angstrom": [[-5.622, 5.961, 5.5], [-5.622, 9.934, 5.5], [-2.813, 5.961, 5.5], [-2.813, 9.934, 5.5], [-0.003, 1.988, 5.5], [-0.003, 5.961, 5.5], [-2.813, 1.988, 5.5], [-5.62, 3.967, 5.62], [-5.62, 7.94, 5.62], [-2.81, 3.967, 5.62], [-2.81, 7.94, 5.62], [-5.62, 11.913, 5.62], [-0.001, 3.967, 5.62], [-0.001, 7.94, 5.62], [-4.217, 3.974, 6.854], [-4.217, 7.948, 6.854], [-1.407, 3.974, 6.854], [-1.407, 7.948, 6.854], [-7.026, 3.974, 6.854], [1.402, 3.974, 6.854], [1.402, 7.948, 6.854], [-4.218, 5.958, 6.802], [-4.218, 9.931, 6.802], [-1.409, 5.958, 6.802], [-1.409, 9.931, 6.802], [-7.028, 5.958, 6.802], [1.401, 5.958, 6.802], [-1.409, 1.984, 6.802], [-5.619, 5.96, 8.314], [-5.619, 9.933, 8.314], [-2.81, 5.96, 8.314], [-2.81, 9.933, 8.314], [0.0, 1.987, 8.314], [0.0, 5.96, 8.314], [-2.81, 1.987, 8.314], [-5.619, 3.973, 8.314], [-5.619, 7.946, 8.314], [-2.81, 3.973, 8.314], [-2.81, 7.946, 8.314], [0.0, 0.0, 8.314], [0.0, 3.973, 8.314], [0.0, 7.946, 8.314], [-4.214, 3.979, 9.701], [-4.215, 7.953, 9.681], [-1.403, 3.975, 9.675], [-1.401, 7.948, 9.711], [-7.021, 3.967, 9.684], [1.404, 3.974, 9.713], [1.404, 7.947, 9.698], [-4.213, 5.97, 9.668], [-4.214, 9.934, 9.668], [-1.404, 5.963, 9.666], [-4.213, 1.988, 9.673], [-7.024, 5.952, 9.669], [1.404, 5.962, 9.672], [-1.404, 1.987, 9.663], [-5.626, 5.968, 11.14], [-5.644, 9.929, 11.138], [-2.797, 5.977, 11.114], [-2.782, 9.935, 11.142], [0.012, 1.98, 11.109], [0.01, 5.967, 11.135], [-2.826, 1.987, 11.123], [-5.604, 3.979, 11.167], [-5.628, 7.948, 11.166], [-2.807, 3.981, 11.143], [-2.804, 7.954, 11.161], [2.806, 7.947, 11.16], [-0.006, 3.964, 11.138], [0.009, 7.959, 11.163], [-4.162, 4.032, 12.498], [-4.214, 7.964, 12.407], [-1.404, 3.944, 12.39], [-1.363, 7.92, 12.539], [-7.021, 3.936, 12.422], [1.337, 3.96, 12.542], [1.398, 8.005, 12.483], [-4.201, 6.013, 12.396], [-4.216, 9.929, 12.396], [-1.409, 5.885, 12.384], [-1.398, 10.001, 12.424], [-7.03, 5.871, 12.401], [1.402, 6.02, 12.421], [-1.399, 2.015, 12.373], [-5.491, 6.21, 15.062], [-5.29, 8.597, 15.046], [-5.149, 10.99, 15.032], [-3.428, 4.599, 14.833], [-3.247, 6.992, 15.07], [-3.06, 9.404, 15.035], [-5.7, 3.832, 15.035], [-1.321, 3.036, 15.006], [-1.23, 5.432, 15.064], [-1.027, 7.797, 14.624], [-3.608, 2.212, 15.114], [-7.752, 5.462, 15.089], [0.913, 3.841, 14.609], [1.014, 6.184, 15.117], [1.243, 8.583, 14.874], [-4.669, 5.093, 16.928], [-4.49, 7.495, 17.01], [-4.306, 9.887, 16.98], [-2.622, 3.538, 16.94], [-2.453, 5.888, 17.005], [-2.2, 8.264, 16.887], [-2.074, 10.666, 17.008], [-0.582, 1.95, 17.006], [-0.316, 4.314, 16.908], [-0.245, 6.737, 16.969], [0.025, 9.068, 16.951], [-6.931, 4.333, 16.995], [-6.774, 6.751, 16.922], [-6.547, 9.101, 16.995], [2.041, 7.52, 16.954], [-5.55, 6.126, 18.998], [-5.362, 8.51, 18.998], [-5.175, 10.894, 18.998], [-3.489, 4.537, 18.998], [-3.302, 6.921, 18.998], [-3.115, 9.305, 18.998], [-5.737, 3.743, 18.998], [-1.429, 2.948, 18.998], [-1.242, 5.332, 18.998], [-1.054, 7.716, 18.998], [-3.677, 2.153, 18.998], [-7.797, 5.332, 18.998], [0.819, 3.743, 18.998], [1.006, 6.126, 18.998], [1.193, 8.51, 18.998], [-4.925, 4.802, 21.002], [-4.738, 7.186, 21.002], [-4.551, 9.57, 21.002], [-2.865, 3.213, 21.002], [-2.678, 5.597, 21.002], [-2.49, 7.981, 21.002], [-2.303, 10.365, 21.002], [-0.805, 1.624, 21.002], [-0.617, 4.007, 21.002], [-0.43, 6.391, 21.002], [-0.243, 8.775, 21.002], [-7.173, 4.007, 21.002], [-6.986, 6.391, 21.002], [-6.798, 8.775, 21.002], [1.818, 7.186, 21.002]]}, "run_times": ["search of a film's placings with PET-MAD (144 atoms): 78 s on 16 vCPUs (AMD EPYC).", "r²SCAN+rVV10 relaxation of a slab (144 atoms): 1,105 s on 60 vCPUs (AMD EPYC).", "r²SCAN+rVV10 relaxation of a slab, 4 runs (60 to 84 atoms): 75 to 3,205 s each on 16 vCPUs (AMD EPYC).", "r²SCAN+rVV10 levels of a slab (144 atoms): 153 s on 60 vCPUs (Intel Xeon)."]}